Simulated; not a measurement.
{"formula": "AgCu2PS4", "space_group": "Pmn2_1", "property": "self-trapping of a carrier as a small polaron", "of": {"carrier": "electron"}, "method": {"name": "r²SCAN supercell at one k-point, searched from several distortions in PBEsol, with the carrier's self-interaction avoided by taking its energy from an orbital of the distorted, neutral cell and its forces from a run with a twentieth of it, and corrected for the cell's size", "program": "VASP 6.6.1, with our DFT code for the permittivities, and pydefect 0.10.1 for the correction", "known_error": "In 34 cases in oxides and halides, of which only three were free holes, it agreed with measurement on whether a carrier traps itself."}, "notes": ["A starting distortion around a single atom was calculated for P and Cu, and for no other element.", "The remaining notes are on the crystal's structure and ground state.", "r²SCAN puts Cu's and Ag's filled d levels too high, so such a compound's gap is typically 0.6 to 1.1 eV too narrow, and can close."], "structure": {"cell": {"a": 7.634, "b": 6.267, "c": 6.176}, "sites": [["Ag", "2a", 0, 0.1481, 0], ["Cu", "4b", 0.2486, 0.3189, 0.501], ["P", "2a", 0, 0.813, 0.5087], ["S", "2a", 0, 0.1344, 0.5936], ["S", "2a", 0, 0.7789, 0.1741], ["S", "4b", 0.2204, 0.6624, 0.6334]], "relaxed_in": "r²SCAN", "starting_structure": "a calculated one from the Materials Project"}, "values": {"trapping_energy_eV": 0.0}, "ground_state": {"method": "r²SCAN", "program": "our DFT code", "energy_above_hull_meV_per_atom": 0, "magnetic_order": "none"}, "notes_on_the_results": {"notes": ["The supercell has 64 atoms, and its images lie 11.6 Å apart. In that cell, at one mean-value k-point, away from Γ, VASP relaxed two starting distortions with PBEsol, and then with r²SCAN the lowest that stayed localised and the likeliest that didn't. In r²SCAN, at that k-point, the undistorted cell's lowest empty orbital is 41% on S, 27% on Cu, 25% on P and 7% on Ag, counting only what lies within spheres about the atoms, which would miss much of it if it is s-like. The electron's level is the energy of the lowest empty orbital of the distorted, neutral cell.", "A localised electron is only metastable, and costs 0.02 eV more than a free one at the conduction-band bottom. So the trapping energy is given as 0, though that cost is within this method's error. Its level lies 0.46 eV below that edge, and the distortion costs 0.48 eV.", "19% of its orbital is on one P, with 45% in all on four S nearby. The P's 4 bonds to S, of 2.07 Å, lengthen by between 0.07 and 0.14 Å.", "These energies already include pydefect's correction for the cell's small size, mostly for the ions' polarisation beyond it. It lowers the electron's energy by 0.03 eV and deepens its level by 0.07 eV, but those parts depend on the supercell, and only the totals belong to the crystal. The correction uses a high-frequency permittivity of 7.6 to 8.1 by axis, and a static permittivity of 9.3 to 9.8 by axis."]}, "run_times": {"this_property": ["Our DFT code, r²SCAN single point (16 atoms, 36 k-points): 14 s on 4 vCPUs (AMD EPYC).", "Our DFT code, r²SCAN DFPT Γ-point phonons, permittivity and Born charges with their ground state (16 atoms, 54 k-points, 54-point k-mesh for the density and further k-points of its own for the field's response): 81 s on 16 vCPUs (AMD EPYC).", "pydefect, finite-size charge corrections, 2 runs: 2 s each on 4 vCPUs (Intel Xeon)."]}}